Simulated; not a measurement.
{"formula": "CaGaO(BO3)", "space_group": "Ccc2", "property": "large polarons", "method": {"name": "r²SCAN, by Fröhlich's model and Feynman's solution of it, from the band masses, the Born charges and the vibrations at Γ", "program": "dft", "known_error": "In our tests on six simple semiconductors and halides, the electrons' coupling lay within 20% of the value that follows from measurements in five (listed by Devreese, arXiv:cond-mat/0004497) and was half of it in CuCl (whose measured phonon we took from memory), and holes, edges of d or f bands and compounds of Pb, Bi or Po weren't tested."}, "notes": ["Masses are in electron masses, at the polar phonons' energy from each band edge, and α is the Fröhlich coupling. The model leaves out short-range forces, which can trap a carrier whatever its α.", "Here k is in the reciprocal vectors of the cell that is given.", "The remaining notes are on the crystal's structure and ground state.", "The gap in r²SCAN is typically 20 to 30% too narrow, by our tests."], "values": {"electron_frohlich_coupling": 2.44, "electron_polaron_binding_meV": 158, "electron_polaron_mass_m_e": 0.86, "hole_frohlich_coupling": 14.5, "hole_polaron_binding_meV": null, "hole_polaron_mass_m_e": null, "mean_longitudinal_polar_phonon_meV": 62}, "structure": {"cell": {"a": 8.302, "b": 15.485, "c": 5.846}, "sites": [["Ca", "8d", 0.1421, 0.0909, 0], ["Ga", "8d", 0.0178, 0.2941, 0.2731], ["B", "8d", 0.24, 0.3917, 0.5401], ["O", "8d", 0.0368, 0.2288, 0.0182], ["O", "8d", 0.129, 0.0569, 0.5735], ["O", "8d", 0.1528, 0.3701, 0.7333], ["O", "8d", 0.1971, 0.3641, 0.3229]], "relaxed_in": "r²SCAN", "starting_structure": "a measured one from the Crystallography Open Database"}, "ground_state": {"method": "r²SCAN", "program": "dft", "energy_above_hull_meV_per_atom": 10, "magnetic_order": "none"}, "notes_on_the_results": {"notes": ["ε∞ is 2.71 and ε₀ is 6.72, and 1/ε∞ − 1/ε₀, as a mean over directions, is 0.219. The longitudinal polar modes that screen most lie between 33 and 168 meV. One mean stands for them only roughly.", "Electrons, at Γ: the conductivity mass is 0.52, and α uses ⟨√m⟩² = 0.52. Summed over the polar modes, α is 2.44, and with a mean phonon of 62 meV the length √(ħ/2mω) is 10.9 Å. The polaron is bound by 158 meV, and its mass is 0.86.", "Holes, at a point near k = (0, 0.13, 0.43): the conductivity mass is 16, and α uses ⟨√m⟩² = 19, over 2 bands. Summed over the polar modes, α is 14.49, and with a mean phonon of 63 meV the length √(ħ/2mω) is 1.8 Å. The polaron is bound by 1580 meV, and its mass is 16000. With the band's anisotropy, the coupling adds to the polaron's mass, to first order, as α = 19.33 would in a round band. The bands' mixing, which is left out, would make the polaron heavier. By direction and band, the masses run from about 3.1 to 90 or more, so one mass stands for them only roughly. The polaron's binding and mass count as no value, since so strongly coupled a carrier may well trap itself and hop, which a large polaron's model doesn't describe. Many carriers would lie further from the edge than the band was followed, so the conductivity mass and the polaron's mass are rough.", "Each band within 0.12 eV of an edge is calculated out to 0.4 Å⁻¹ from it, and interpolated smoothly between the calculated directions. The conductivity mass is from the carriers' mean squared speed in those bands, by Boltzmann's weights. Their kT is set to two fifths of the phonons' energy, so that a parabolic band's current would be carried at that energy.", "For the coupling and the range of masses, a band is taken as a parabola in each direction, which understates α and the polaron's mass where it flattens further out. Where it doesn't reach the phonons' energy, the parabola is fitted where it comes nearest to that, and is rough. In the coupling, a split-off band counts by its Boltzmann factor at 300 K, or is left out if it's over 0.04 eV away and flat in some direction. A polaron's mass is the conductivity mass times the factor that Feynman's whole solution gives for the ellipsoid that best fits its band."]}, "run_times": {"this_property": ["r²SCAN DFPT Γ-point phonons, permittivity and Born charges with their ground state (28 atoms, 24 k-points, further k-points of its own for the field's response): 82 s on 16 vCPUs (AMD EPYC).", "r²SCAN single point with band energies, 2 runs (28 atoms, 24 k-points): 21 s (bands at 56 k-points) and 47 s (bands at 204 k-points) on 16 vCPUs (AMD EPYC).", "r²SCAN single point with band energies (28 atoms, 24 k-points, bands at 1 k-point): 17 s on 4 vCPUs (AMD EPYC).", "Together these used 41 vCPU-minutes."]}}